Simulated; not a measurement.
{"formula": "V13Al3", "space_group": "Amm2", "property": "magnetic moments under pressure", "method": {"name": "r²SCAN, from cells of slightly less and more volume with the shape and atoms relaxed, at 0 K", "program": "dft", "known_error": "In our tests of r²SCAN on three strongly magnetic metals, the net moment's fall with pressure was within 12% of the measured one in two of them, but three times too small in YFe₂, and in 29 crystals whose d ln m/d ln V was 1 or more, another meta-GGA found no magnetic order in half, and typically differed by a factor of two in the rest."}, "notes": ["r²SCAN can give V, Cr or Mn moments that are too large, or that the real metal lacks, and may then make it far too soft. In one test, on ten metals in which a third or more of the atoms were of those elements and had at least 1 μB, three bulk moduli were 24 to 43% below the measured ones, and the rest within 18%.", "The remaining notes are on the crystal's structure and ground state.", "r²SCAN can give a metal moments that are too large, or that the real one lacks, and can choose the wrong order.", "r²SCAN's large moments on V made several metals' volumes over 5% too large in our tests."], "values": {"log_moment_slope_with_log_volume": 2.45, "hydrostatic_bulk_modulus_GPa": 144}, "structure": {"cell": {"a": 8.526, "b": 6.047, "c": 8.707}, "sites": [["V", "2a", 0, 0, 0], ["V", "2a", 0, 0, 0.4831], ["V", "2b", 0.5, 0, 0.0088], ["V", "4c", 0.253, 0, 0.7405], ["V", "4d", 0, 0.2301, 0.7418], ["V", "4e", 0.5, 0.2642, 0.2569], ["V", "8f", 0.2428, 0.2572, 0.4908], ["Al", "2b", 0.5, 0, 0.5032], ["Al", "4c", 0.2477, 0, 0.2424]], "relaxed_in": "r²SCAN", "starting_structure": "a guess, made by putting other elements into another crystal's structure, and relaxing or resizing it with learned potentials"}, "ground_state": {"method": "r²SCAN", "program": "dft", "energy_above_hull_meV_per_atom": 27, "magnetic_order": "antiferromagnetic"}, "notes_on_the_results": {"notes": ["With 2% less and more volume (steps of 0.02 in ln V), and the shape and atoms relaxed, in the same magnetic order, the pressure changes by +2.97 and −2.78 GPa, which is a bulk modulus of 144 GPa. Each 1% of volume changes a by 0.34%, b by 0.35% and c by 0.31%.", "The integral of the spin density's size, which is 1.04 μB per atom, changes by −5.14% when squeezed and by +4.68% when stretched, so d ln m/d ln V is 2.45.", "The remaining notes are on the crystal's structure and ground state.", "An estimate puts this formula's other structure higher. It rests on a stored DFT result in the DFT code's r²SCAN."]}, "run_times": {"this_property": ["r²SCAN relaxation in a fixed cell, 6 runs (32 atoms, 200 k-points, spin-polarised): from 3.5 min (2 steps) to 9.2 min (4 steps) on 16 vCPUs, summing to 33 min."]}}